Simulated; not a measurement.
{"step": "Al(N(CH3)2)2F* → Al(N(CH3)2)F* + N(CH3)2*", "face": "Ni₂Al₃(10-11)", "about": "Part of a network of reactions for the thermal atomic layer deposition of Ni2Al3 on itself. The slab was cut from the crystal at rev-vdW-DF2's lattice (a = 4.023, c = 4.895 Å), and is 8.5 Å thick, with its lowest 56% of atoms held and Al outermost. In rev-vdW-DF2 it had the lowest surface energy of 27 endings of 9 low-index faces that aren't polar, each in its smallest cell, at chemical potentials midway between those of the film's equilibria with its two neighbouring solids. In rev-vdW-DF2's tests of this slab with Cl, CO and an adatom, a finer k-mesh than the energies' moved an energy of adsorption by up to 0.01 eV (0.9%), a wider cell (where the site was the same) by 0.01 eV (0.9%), and more held layers by 0.04 eV (2.9%), where the percentages are of those energies' mean size.", "method": "Plane-wave PAW DFT in our DFT code. rev-vdW-DF2 made the structures and vibrations, from starts that learned potentials proposed, and r²SCAN+rVV10, optB88-vdW and RPBE are single points on those structures. optB88-vdW is close kin to rev-vdW-DF2, so their agreement shows little, and RPBE has no dispersion, so it binds large fragments too weakly. A star marks what is adsorbed. Each fragment is alone in its cell on a clean face, where a film that grows is crowded and rough. Energies are electronic, with no zero-point energy unless they say so. The slab is Al60Ni30, with its lowest 50 atoms held, in a cell of 1.21 nm² by 25 Å, with a dipole correction. Its k-mesh is 2×2 shifted for structures and 3×3 for energies, which are extrapolated from a Gaussian smearing of 0.2 eV. Each energy had a search for lower electronic states. rev-vdW-DF2's also tested for a magnet, and the other methods have spin only where it found one. Wavenumbers are with the slab held still, so by the reduced mass the stretch of a bond to one of its atoms is too low, by up to about half where that atom is much the lighter. Reactants and products are each at their lowest found, and apart, from runs that aren't among those timed here. Free molecules and solids were relaxed in rev-vdW-DF2 too, in cells and meshes of their own, and each method has one cutoff for them and the slab. Atoms count as bonded within 1.22 times the sum of their covalent radii plus 0.1 Å, and hollows of different stacking aren't told apart.", "search": "The learned potential PET-MAD began 18 scans and 40 guesses with the bonds half made, and refined the lowest, which it also tried at 24 other places. Another learned potential climbed from 32 copies of the lowest tops. DFT tried 2 of the lowest paths, and a lower one may exist. Moves between sites and conformers are taken to be faster than the step. One calculator jumped between all these structures, which is the likely cause of any warning on its trajectory's energy.", "known_errors": ["Against 15 barriers of small molecules on Ru, Rh, Ir and NiAl, derived from measurements (three are those of functionals that match molecular beams, one of them RPBE), the mean absolute error was 0.41 eV (46% of the mean size) in rev-vdW-DF2, 0.50 (55%) in r²SCAN+rVV10, 0.35 (39%) in optB88-vdW and 0.16 (18%) in RPBE. On average rev-vdW-DF2 put the 7 from the gas 0.56 eV (77%) too low, the 5 splittings on the surface 0.29 eV (31%) too low and the 3 recombinations 0.28 eV (22%) too high. In rev-vdW-DF2, 29 differences between them of over 0.2 eV (0.87 on average) were 58% off, and 86% had the right sign. So rev-vdW-DF2 missed our pass mark (0.2 eV and 25%, with differences under 50% off and 85% right in sign). RPBE met it. Trends between faces are barely tested. No measured case had a halogen, a precursor or a large ligand, or was on Mo or a silicide.", "In all 26 whole reactions that were checked against tabulated enthalpies (of metal halides, carbonyls and RuO₄), all four methods put the way from the gaseous precursor to the film too far uphill, by a mean 1.6 to 1.9 eV a molecule (47% to 57% of the mean size). Their spread doesn't show this error, and how it's shared among the steps is unknown.", "A random 162 steps were searched again on PET-MAD alone, about three times as hard and from another seed. In rev-vdW-DF2 its top was over 0.1 eV lower (about 14% of a typical barrier) in 24, and that much higher in 11. Only 10 of the lower ones were converged saddles that lead to the products, and those were at most 0.5 eV lower.", "As a test of the program alone, VASP made r²SCAN+rVV10 single points on the same structures for 1099 steps of smaller fragments without spin. Its barriers differed from our DFT code's by a mean 0.004 eV (0.6% of their mean size), and by at most 0.03."], "outcome": "The top is a saddle that was converged on DFT's forces, with a negative curvature along its mode. DFT relaxations from its two sides gave the structures before and after it. Those could stop at 0.05 eV/Å, so either may be a shelf and no true minimum.", "top_above_the_reactants_eV": {"rev-vdW-DF2": 0.88, "r²SCAN+rVV10": 0.89, "optB88-vdW": 0.93, "RPBE": 0.85, "range": "0.08 eV, 9% of their mean size (0.05 eV without RPBE)"}, "top_above_the_free_molecule_eV": {"rev-vdW-DF2": -2.46, "r²SCAN+rVV10": -2.68, "optB88-vdW": -2.51, "RPBE": -1.08, "range": "1.60 eV, 73% of their mean size (0.22 eV without RPBE)", "signs": "agree"}, "reaction_energy_eV": {"rev-vdW-DF2": 0.27, "r²SCAN+rVV10": 0.28, "optB88-vdW": 0.35, "RPBE": 0.05, "range": "0.30 eV, 126% of their mean size (0.08 eV without RPBE)", "signs": "agree"}, "rates": {"about": "By transition-state theory, at kT/h over the highest in free energy of the top and the two sides, with no tunnelling, diffusion or count of equivalent paths. Where two fragments meet, a constant is per site, and is to be multiplied by both coverages. The adsorbate's atoms vibrate harmonically on a rigid slab, with imaginary modes and those under 50 cm⁻¹ raised to that, which understates the entropy of what is loosely bound.", "°C": [200, 300, 400], "forward": {"rev-vdW-DF2_zero_point_change_to_the_top_eV": -0.06, "rev-vdW-DF2_prefactor_over_the_top_at_300_°C_per_s": "1.8e+13", "log10_rate_constant_per_s": {"rev-vdW-DF2": [4.4, 6.0, 7.2], "r²SCAN+rVV10": [4.4, 6.0, 7.1], "optB88-vdW": [4.0, 5.6, 6.8], "RPBE": [4.8, 6.4, 7.4], "range": [0.8, 0.8, 0.6], "range_without_RPBE": [0.4, 0.4, 0.4]}}, "backward": {"rev-vdW-DF2_zero_point_change_to_the_top_eV": -0.03, "rev-vdW-DF2_prefactor_over_the_top_at_300_°C_per_s": "3.4e+12", "log10_rate_constant_per_s": {"rev-vdW-DF2": [6.2, 7.4, 8.1], "r²SCAN+rVV10": [6.3, 7.4, 8.2], "optB88-vdW": [6.6, 7.7, 8.4], "RPBE": [4.3, 5.8, 6.8], "range": [2.3, 1.9, 1.6], "range_without_RPBE": [0.4, 0.3, 0.3]}}, "from_the_gas": {"about": "Of an ideal gas that is trapped at every collision, and then either leaves or takes this step, on 15 sites a nm².", "collisions_per_site_and_s_at_10_Pa": [7000.0, 6300.0, 5800.0], "log10_chance_per_collision": {"rev-vdW-DF2": [0.0, 0.0, 0.0], "r²SCAN+rVV10": [0.0, 0.0, 0.0], "optB88-vdW": [0.0, 0.0, 0.0], "RPBE": [0.0, 0.0, 0.0], "range": [0.0, 0.0, 0.0], "range_without_RPBE": [0.0, 0.0, 0.0]}}}, "in_rev-vdW-DF2": {"apart": {"Al(N(CH3)2)2F*": "Al to 3 Al; N to 1 Al (×2)", "Al(N(CH3)2)F*": "Al to 4 Al; N to 1 Al", "N(CH3)2*": "N to 2 Al"}, "along_the_path": {"before": {"eV_against_the_top_on_the_structures_mesh": -0.64, "parting_Al1–N6_Å": 2.0, "bonded": "Al to 3 Al; N to 1 Al (×2)"}, "top": {"eV_against_the_top_on_the_structures_mesh": 0.0, "parting_Al1–N6_Å": 2.88, "bonded": "Al to 4 Al; N to 1 Al (×2)"}, "after": {"eV_against_the_top_on_the_structures_mesh": -0.48, "parting_Al1–N6_Å": 3.51, "bonded": "Al to 4 Al; N to 2 Al; N to 1 Al"}}, "at_the_top": {"bonds_to_the_slab_Å": {"Al1–Al(s)": [2.67, 2.76, 2.77, 2.77], "N6–Al(s)": [1.9], "N15–Al(s)": [1.97]}, "own_bonds_Å": {"C2–N6": 1.46, "N6–C7": 1.46, "Al1–N15": 1.99, "C11–N15": 1.48, "N15–C16": 1.48, "Al1–F20": 1.69}, "bader_charge_e": -1.36, "bader_charges_e": {"Al1": 1.25, "C2": 0.31, "N6": -1.39, "C7": 0.33, "C11": 0.29, "N15": -1.51, "C16": 0.28, "F20": -0.88}, "work_function_eV": {"clean": 3.87, "with_it": 3.84}, "largest_move_of_a_slab_atom_Å": 0.47, "wavenumbers_cm-1": "118i 75 89 93 107 123 149 160 186 190 198 212 220 237 245 266 272 280 285 342 470 488 492 736 891 922 1015 1029 1062 1074 1093 1112 1120 1133 1205 1211 1374 1375 1390 1397 1403 1415 1415 1433 1434 1437 1451 1458 2841 2859 2885 2888 2890 2920 2926 2951 2951 2955 2984 2988", "structure_Å": "Al1 0.00 0.00 2.02; C2 0.14 -3.21 2.79; H3 -0.02 -4.27 3.06; H4 0.23 -2.63 3.73; H5 1.09 -3.13 2.26; N6 -0.96 -2.71 1.97; C7 -2.20 -2.76 2.74; H8 -2.49 -3.80 2.99; H9 -2.11 -2.19 3.68; H10 -3.04 -2.30 2.18; C11 0.30 2.74 2.87; H12 0.13 2.46 3.92; H13 -0.67 2.90 2.39; H14 0.87 3.70 2.86; N15 1.05 1.68 2.17; C16 2.33 1.47 2.88; H17 2.14 1.19 3.93; H18 2.91 0.67 2.40; H19 2.94 2.40 2.88; F20 -0.27 -0.33 3.66; Al(s) -1.63 0.86 0.09; Al(s) 1.62 -1.03 0.04; Al(s) 1.11 1.76 0.20; Al(s) -0.97 -1.91 0.25"}}, "notes": ["No barrier was sought between the gas and its adsorbed state."], "run_times": ["a search for a fragment's poses with the learned potential PET-MAD (110 atoms): 841 s on 16 vCPUs (AMD EPYC).", "a search for a step's saddles with the learned potential PET-MAD (110 atoms): 1,413 s on 16 vCPUs (Intel Xeon).", "rev-vdW-DF2 search for a saddle and its ends in our DFT code, with the learned potential PET-MAD choosing the steps (110 atoms): 475 s on 16 vCPUs (AMD EPYC).", "rev-vdW-DF2 relaxation of a slab in our DFT code (90 atoms): 31 s on 16 vCPUs (AMD EPYC).", "rev-vdW-DF2 single point on a slab in our DFT code, with a search for lower electronic states, 3 runs (90 to 110 atoms): 43 to 841 s each on 16 vCPUs (Intel Xeon).", "r²SCAN+rVV10 single point on a slab in our DFT code, with a search for lower electronic states, 2 runs (90 to 110 atoms): 135 to 358 s each on 16 vCPUs (AMD EPYC, Intel Xeon).", "optB88-vdW single point on a slab in our DFT code, with a search for lower electronic states, 2 runs (90 to 110 atoms): 32 to 51 s each on 16 vCPUs (AMD EPYC).", "RPBE single point on a slab in our DFT code, with a search for lower electronic states, 2 runs (90 to 110 atoms): 42 to 57 s each on 16 vCPUs (AMD EPYC, Intel Xeon).", "searches for saddles and their ends with a learned potential, and not DFT (110 atoms): 28 s on one shared H100.", "rev-vdW-DF2 force constants of an adsorbate by finite differences in our DFT code, 4 runs (110 atoms): 394 to 1,422 s each on 16 vCPUs (AMD EPYC, Intel Xeon)."]}